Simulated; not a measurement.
{"formula": "CsNbS4", "space_group": "C2/c", "property": "spin–orbit splittings at the band edges", "method": {"name": "r²SCAN with spin–orbit coupling", "program": "dft", "known_error": "In our tests on 11 semiconductors with no atom heavier than tellurium, r²SCAN's split-off energies were typically 5% under the measured ones (in Carrier and Wei, arXiv:cond-mat/0403409), while its gaps are usually too narrow, and its spin splittings have had only one test against measurement (Sakano et al., arXiv:1205.3005)."}, "notes": ["The bands, and so the gap, were made self-consistent with spin–orbit coupling, with no atom moved.", "The crystal has an inversion, which with time reversal keeps every level twofold, so no band's spins are split.", "Coordinates of k are in the reciprocal axes of the conventional cell.", "The remaining notes are on the crystal's structure and ground state.", "The gap in r²SCAN+rVV10 is typically 20 to 30% too narrow, by our tests."], "values": {"r²SCAN_gap_without_the_coupling_eV": 1.17, "r²SCAN_gap_with_the_coupling_eV": 1.17, "valence_top_at": "near k = (0.58, 0, −0.04)", "conduction_bottom_at": "zone-boundary point k = (0, 1, 0)", "valence_spin_splitting_meV": 0, "valence_spin_splitting_coefficient_α_eV_Å": 0, "conduction_spin_splitting_meV": 0, "conduction_spin_splitting_coefficient_α_eV_Å": 0}, "structure": {"cell": {"a": 8.286, "b": 14.267, "c": 6.572, "beta": 89.56}, "sites": [["Cs", "4e", 0, 0.1325, 0.25], ["Nb", "4e", 0, 0.5542, 0.25], ["S", "8f", 0.0853, 0.2943, 0.8634], ["S", "8f", 0.1971, 0.4928, 0.0276]], "relaxed_in": "r²SCAN+rVV10", "starting_structure": "a calculated one from the Alexandria database"}, "ground_state": {"method": "r²SCAN+rVV10", "program": "dft", "energy_above_hull_meV_per_atom": 71, "magnetic_order": "none"}, "notes_on_the_results": {"notes": ["Without the coupling, neither edge is a threefold level that lies clear of the other bands, so no split-off energy is given."]}, "run_times": {"this_property": ["r²SCAN single point, 2 runs (12 atoms): 8 s (36 k-points) and 14 s (96 k-points) on 4 vCPUs (Intel Xeon).", "r²SCAN single point with band energies, 2 runs (12 atoms, 36 k-points): 9 s (bands at 79 k-points) and 9 s (bands at 42 k-points) on 16 vCPUs (Intel Xeon).", "r²SCAN single point with band energies (12 atoms, 36 k-points, bands at 17 k-points): 10 s on 4 vCPUs (Intel Xeon).", "r²SCAN+SOC single point with band energies (12 atoms, 36 k-points, with a search for the band edges over many further k-points): 9 s on 16 vCPUs (Intel Xeon).", "Together these used 9.3 vCPU-minutes."]}}